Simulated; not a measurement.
{"formula": "LiGaSe2", "space_group": "Pna2_1", "property": "relaxed structure and ground state", "method": {"name": "RPBE", "program": "dft", "in_general": "The crystal is relaxed with density functional theory in a plane-wave PAW code, using RPBE, a GGA functional, with spin. DFT starts from a learned potential's guess (PET-MAD or PET-OMat) where that lies near the starting structure, and from the starting structure too where the guess goes far. A few collinear magnetic orders are tried wherever a moment survives, and the relaxation keeps the starting symmetry unless such an order lowers it. All this is at 0 K, for perfectly ordered crystals, without zero-point energy, spin–orbit coupling, a Hubbard U or long-range dispersion forces."}, "values": {"volume_Å3_per_atom": 25.2, "density_g_per_cm3": 3.87, "formation_energy_eV_per_atom": -0.886, "band_gap_eV": 2.06, "least_direct_gap_eV": 2.06, "magnetic_order": "none"}, "structure": {"cell": {"a": 7.052, "b": 8.468, "c": 6.75}, "sites": [["Li", "4a", 0.0898, 0.1224, 0], ["Ga", "4a", 0.0725, 0.6261, 0.0023], ["Se", "4a", 0.0654, 0.618, 0.3689], ["Se", "4a", 0.0945, 0.1347, 0.3877]], "relaxed_in": "RPBE", "starting_structure": "a measured one from the Crystallography Open Database", "before_relaxation": {"space_group": "Pna2_1", "cell": {"a": 6.832, "b": 8.237, "c": 6.535}, "sites": [["Li", "4a", 0.09, 0.122, 0], ["Ga", "4a", 0.073, 0.6259, 0.0049], ["Se", "4a", 0.0661, 0.6186, 0.3727], ["Se", "4a", 0.0936, 0.1348, 0.3884]]}}, "measured": ["Measured at an unlisted temperature: a = 6.832 Å, b = 8.237 Å and c = 6.535 Å (Isaenko et al., Crystal Research and Technology 38, 379, 2003; COD 1531591). The relaxed volume is 9.6% larger. In the measured cell, the relaxed fractional coordinates put every atom within 0.02 Å of its measured place."], "notes_on_the_results": {"notes": ["Relaxed LiGaSe₂: space group Pna2_1, 16 atoms in the primitive cell, 25.20 Å³ per atom, 3.87 g/cm³", "Neighbours: Li has 4 Se at 2.59 to 2.65 Å [LiSe₄ tetrahedron, angles 107 to 113°]. Ga has 4 Se (1 at 2.46, 2 at 2.47 and 1 at 2.48 Å) [GaSe₄ tetrahedron, angles 107 to 113°]. Se1 has 2 Ga at 2.46 and 2.48 Å and 2 Li at 2.59 and 2.61 Å. Se2 has 2 Ga at 2.47 Å and 2 Li at 2.62 and 2.65 Å.", "Formation energy: −0.886 eV per atom, from bcc Li (space group Im-3m), α-Ga (space group Cmce) and trigonal Se (space group P3_121).", "Magnetism: no moments survive from a start with parallel spins.", "Band gap (RPBE): 2.06 eV, direct, at Γ."]}, "run_times": {"this_calculation": ["RPBE single point, 2 runs (16 atoms): 49 s (36 k-points, spin-polarised) and 49 s (96 k-points) on 4 vCPUs (AMD EPYC).", "RPBE relaxation (16 atoms, 36 k-points, 6 steps): 41 s on 4 vCPUs (AMD EPYC).", "RPBE single point with band energies (16 atoms, 24 k-points, bands at 72 k-points): 11 s on 16 vCPUs (AMD EPYC).", "RPBE single point with band energies (16 atoms, 24 k-points, bands at 5 k-points): 20 s on 4 vCPUs (AMD EPYC).", "Together these used 14 vCPU-minutes."]}}